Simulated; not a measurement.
{"formula": "FeN2", "space_group": "Pnnm", "property": "surface energy and work function", "of": {"face": "(1 0 1)", "termination": "N, with Fe at 0.31 Å beneath it as cut"}, "method": {"name": "r²SCAN on a slab", "program": "dft", "known_error": "In our r²SCAN tests on four faces of Fe and Ni, work functions were 0.25 to 1.0 eV too low, and Fe's mean surface energy matched measurement; other magnets' are untested."}, "notes": ["The slab was started in the crystal's magnetic order, and no other was tried at the face.", "The surface stress is rough: in our test on one face of a metal, it went from 0.8 to 1.9 N/m with the mesh and the thickness.", "The moments are sizes, for each element's outermost atoms, however deep those lie. Each is within a sphere whose radius is about 0.4 of its atom's shortest bond, so a change in that bond at the face changes the value by that alone.", "The cut breaks 18.6 Fe–N (1.99 Å) bonds per nm², for the two new faces together.", "The slab is bare and stoichiometric. A learned potential (PET-OMat) chose its cut and starting positions, from which r²SCAN relaxed it. A reconstruction may have been missed, and no other thickness was tried.", "The remaining notes are on the crystal's structure and ground state.", "A non-collinear magnetic order, of which none was calculated, may be lower.", "r²SCAN can give a metal moments that are too large, or that the real one lacks, and can choose the wrong order."], "values": {"surface_energy_J_per_m2": 1.01, "work_function_eV": 4.48, "tensile_surface_stress_averaged_over_directions_N_per_m": -1.4, "outer_atoms_move_out_from_slab_middle_A": {"N": 0.24}, "moment_within_spheres_of_topmost_atoms_μB": {"Fe": 2.8}, "their_moment_within_spheres_in_the_crystal_μB": {"Fe": 1.83}}, "structure": {"cell": {"a": 3.749, "b": 4.604, "c": 2.798}, "sites": [["Fe", "2a", 0, 0, 0], ["N", "4g", 0.1386, 0.4101, 0]], "relaxed_in": "r²SCAN", "starting_structure": "a calculated one from the Open Quantum Materials Database", "slab": {"atoms": 30, "thickness_A": 11.2, "surface_cell": {"a": 4.6, "b": 4.68, "gamma": 90.0}}}, "ground_state": {"method": "r²SCAN", "program": "dft", "energy_above_hull_meV_per_atom": 269, "magnetic_order": "ferromagnetic"}, "run_times": {"this_property": ["The learned potential PET-OMat, first guess at the structure, which DFT may not use (6 atoms): 9 s on 4 vCPUs (AMD EPYC).", "The learned potential PET-OMat, screening and relaxations of candidate slabs, 3 runs (at most 96 atoms): from 44 s (1 face) to 4.0 min (12 faces) on 16 vCPUs (AMD EPYC), summing to 5.7 min.", "r²SCAN relaxation in a fixed cell, 3 runs (spin-polarised, cell with vacuum): from 56 s (18 atoms, 130 k-points, 8 steps) to 2.0 min (18 atoms, 104 k-points, 18 steps) on 16 vCPUs (AMD EPYC), summing to 4.3 min.", "r²SCAN single point, 6 runs (spin-polarised): from 15 s (6 atoms, 4,500 k-points) to 58 s (30 atoms, 144 k-points, cell with vacuum) on 16 vCPUs (AMD EPYC), summing to 3.2 min.", "Together these used 3.6 vCPU-hours.", "These runs were for 3 cuts of its faces together."]}}